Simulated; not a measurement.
{"formula": "Rb2ScGaBr6", "space_group": "R-3", "property": "orbital make-up of the electronic states", "method": {"name": "r²SCAN+rVV10, with Löwdin's projections of the states", "program": "our DFT code", "known_error": "In our tests on 61 crystals, our DFT code and VASP agreed within 0.05 eV on a centre and 1 point on a share nine times in ten, but another choice of orbitals often changes a share by 10 to 60% of itself, and typically moves a centre by 0.1 eV, or by 0.3 for an early metal's d and 0.7 for a metal's p."}, "notes": ["Our DFT code projects the states on free atoms' orbitals, made orthogonal by Löwdin's method, and our own script averages over energy, so counts and shares are approximate.", "A shell's centre is the mean energy of the middle 80% of its filled states, over all its element's atoms, and its marks are the means around their 10% and 90% points. Its count includes its share of the bonds, so a formally empty shell has one too.", "Energies are from the valence-band top, and states are counted down to −17 eV. A shell may have gaps between its marks, so its centre is a mean and needn't be a level. Weight in a distant band can pull a mark far out, and the centre too.", "The shares of the highest filled and the lowest empty state are means over any states that are degenerate with them. Those within 0.3 eV can differ, since a flatter band nearby can outweigh that state.", "The rest of the states lies in shells that aren't named, such as most elements' outer s, or in no orbital, as between the atoms. Most metals' empty p shells aren't projected on, so their neighbours' counts and shares take in part of that weight.", "The d shell of Sc is wide enough to take in part of the neighbours' states, so its weight in the filled states can be too high.", "These states are calculated without spin–orbit coupling, which would split Br 4p and Rb 4p.", "The remaining notes are on the crystal's structure and ground state.", "The gap of a halide in r²SCAN+rVV10 is typically 25 to 35% too narrow, by our tests."], "structure": {"cell": {"a": 7.987, "c": 18.179}, "sites": [["Rb", "6c", 0, 0, 0.251], ["Sc", "3a", 0, 0, 0], ["Ga", "3b", 0, 0, 0.5], ["Br", "18f", 0.0297, 0.4442, 0.7496]], "relaxed_in": "r²SCAN+rVV10", "starting_structure": "a calculated one from the Open Quantum Materials Database"}, "values": {"filled_shells": {"Rb 4p": {"electrons_per_atom": 6.0, "centre_eV": -10.22, "lower_mark_eV": -10.3, "upper_mark_eV": -10.2}, "Sc 3d": {"electrons_per_atom": 1.6, "centre_eV": null, "lower_mark_eV": null, "upper_mark_eV": -1.3}, "Ga 4s": {"electrons_per_atom": 1.9, "centre_eV": -2.87, "lower_mark_eV": -5.2, "upper_mark_eV": -0.2}, "Ga 4p": {"electrons_per_atom": 1.0, "centre_eV": null, "lower_mark_eV": null, "upper_mark_eV": -2.0}, "Br 4p": {"electrons_per_atom": 5.5, "centre_eV": -2.24, "lower_mark_eV": -3.5, "upper_mark_eV": -1.3}}, "shares_within_0.3_eV_of_the_valence_band_top_percent": {"Br 4p": 52, "Ga 4s": 40, "Sc 3d": 5, "the rest": 4}, "shares_within_0.3_eV_of_the_conduction_band_bottom_percent": {"Sc 3d": 85, "Br 4p": 8, "Ga 4p": 3, "the rest": 4}, "shares_of_the_highest_filled_state_percent": {"Br 4p": 54, "Ga 4s": 43, "the rest": 3}, "shares_of_the_lowest_empty_state_percent": {"Sc 3d": 78, "Ga 4p": 13, "Br 4p": 3, "the rest": 5}}, "ground_state": {"method": "r²SCAN+rVV10", "program": "our DFT code", "energy_above_hull_meV_per_atom": 60, "magnetic_order": "none"}, "notes_on_the_results": {"notes": ["Part of Sc 3d lies far down, among the s bands, which pull its lower mark down to −9.6 eV, and can pull its centre too, which comes out at −2.93 eV, so neither is given as a value.", "Part of Ga 4p lies far down, among the s bands, which pull its lower mark down to −14.4 eV, and can pull its centre too, which comes out at −5.24 eV, so neither is given as a value.", "The highest energy at which Rb 4p holds most of the states is −10.18 eV, and the next band begins 4.70 eV above that."]}, "run_times": {"this_property": ["Our DFT code, r²SCAN+rVV10 single point with density of states (10 atoms, 4×4×4 k-mesh, 9×9×9 k-mesh for the density of states): 11 s on 16 vCPUs (AMD EPYC)."]}}